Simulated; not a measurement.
{"formula": "ScNi2Cu4", "space_group": "I4/mmm", "property": "optical response and colour of a metal", "method": {"name": "r²SCAN", "program": "dft", "known_error": "In our tests on 21 metals, its reflectance near 633 nm missed the measured one by 4 percentage points in the median, but by 19 to 28 in copper, TiN and AuAl₂, and in an earlier test by 38 in VN."}, "notes": ["The spectrum is that of independent particles, without local fields or spin–orbit coupling. The free electrons' damping isn't calculated, but taken as 0.1 eV. The transitions between bands are smeared by 0.1 eV, and their lifetimes, which would smooth peaks and dips, are left out.", "A reflectance is a flat surface's at normal incidence, and the colour is that of its mirror reflection in daylight. They and ε are means over polarisations. The film is free-standing and has that mean ε, and the sunlight is AM1.5G. The sphere is far smaller than the wavelength, and a value for a range is a mean over photon energy.", "r²SCAN puts the filled d bands of Cu too high, so any transitions from them begin too low, in a true metal by some tenths of an eV.", "The lowest plasmon is taken as the first energy at which ε₁ rises through zero with an ε₂ under 2, or under 5 if that zero is sharp. The strongest peak of energy loss can lie far higher. Over 8 eV ε₁ often grazes zero, so the plasmon can be many eV wide, and another zero could have counted. Its energy hasn't been tested against measurement."], "values": {"unscreened_plasma_energy_of_free_electrons_eV": 4.16, "least_unscreened_plasma_energy_over_polarisations_eV": 3.2, "polarisation_of_plasmon_and_onset": "across c", "lowest_plasmon_eV": 11.66, "interband_onset_eV": null, "reflectance_percent": {"450 nm": 53, "550 nm": 56, "633 nm": 60, "650 nm": 59}, "permittivity_at_633_nm": {"ε1": -5.8, "ε2": 19}, "interband_ε2": {"0.5 eV": 108, "0.75 eV": 84, "1 eV": 49, "1.25 eV": 28, "1.5 eV": 19, "2 eV": 18, "3 eV": 14, "5 eV": 6.0}, "plasmonic_quality_−ε1/ε2_at_633_nm": 0.31, "colour_CIELAB": {"L*": 80, "a*": 3, "b*": 4, "C*": 5}, "sunlight_absorbed_by_an_opaque_piece_percent": 35, "daylight_through_a_10_nm_film_percent": 27, "width_of_hyperbolic_range_eV": 0.0, "absorption_of_a_small_sphere_in_water_um2_per_um3": {"400 to 700 nm": 17, "700 to 1350 nm": 4.9}, "mean_interband_ε2_from_800_to_2500_nm": 55}, "structure": {"cell": {"a": 6.1, "c": 4.72}, "sites": [["Sc", "2a", 0, 0, 0], ["Ni", "4d", 0, 0.5, 0.25], ["Cu", "8h", 0.3039, 0.3039, 0]], "relaxed_in": "r²SCAN", "starting_structure": "a calculated one from the Alexandria database"}, "ground_state": {"method": "r²SCAN", "program": "dft", "energy_above_hull_meV_per_atom": 81, "magnetic_order": "none"}, "notes_on_the_results": {"notes": ["The free electrons' plasma energy is 4.16 eV (4.6 across c and 3.2 along c). The plasmon is given for light polarised across c, where the crystal conducts best. With the transitions between bands, the lowest plasmon lies at 11.66 eV, where that polarisation's ε₁ rises through zero and ε₂, with the free electrons' part, is 1.6.", "For light polarised across c, the ε₂ of the transitions between bands is already over 1 at 0.3 eV, the lowest energy that is looked at, so no onset is given. A clear window, in which it stays under 1 just above the plasmon, is looked for only where the plasmon lies under 5 eV.", "At 633 nm, depending on the polarisation, it reflects 62% across c and 56% along c, a contrast of 6 points.", "The absorption of a small sphere of it in water has no strong, clear peak between 0.5 and 5 eV, but rises to 89 μm² per μm³ by 5 eV. The sphere's plasmon needs ε₁ near −3.5 and a small ε₂.", "From 0.3 eV, the lowest energy that is looked at, to 0.66 eV, ε₁ is negative for one polarisation and positive for another. But to count as hyperbolic it has to be larger in size than ε₂ in both, and no such range is 0.05 eV wide. Within that stretch it comes nearest at 0.44 eV, where ε is −50 + 120i across c and 37 + 125i along c."]}, "run_times": {"this_property": ["r²SCAN single point with independent-particle optics (7 atoms, 9×9×9 k-mesh, 108 bands, k·p interpolation between the k-points): 77 s on 4 vCPUs (AMD EPYC)."]}}